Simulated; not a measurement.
{"material": "amorphous Ba₃₇Zr₃₂La₃₁ oxide", "nominal_atomic_percent": {"Ba": 14.95, "La": 12.53, "O": 59.6, "Zr": 12.93}, "how_its_cells_were_made": "The learned potential PET-MAD-S 1.6 cooled 6 melts of about 101 atoms (starting temperature 4400 to 4500 K) at 96 to 99 K/ps, with its pressure corrected to DFT's, to 45% of their starting temperature, and then to 300 K in a few ps. VASP, in r²SCAN+rVV10 without spin, then relaxed each glass's atoms and volume at 0 K. Springs kept the hot anions from pairing. So fast a quench leaves more disorder than a real glass has, and the composition may really crystallise or unmix.", "cell": "Number 4 of 6. One cell's values scatter about the glass's.", "atoms_in_the_cell": {"Ba": 15, "La": 12, "O": 59, "Zr": 13}, "structure": {"method": "A learned potential's quench, last relaxed in r²SCAN+rVV10 by our DFT code.", "cubic_cell_side_angstrom": 12.045, "positions_angstrom": {"Ba": [[8.73, 2.66, 2.91], [1.02, 1.83, 2.2], [10.75, 4.98, 0.57], [3.75, 10.92, 6.03], [6.21, 0.23, 1.07], [10.38, 0.91, 10.92], [10.21, 6.9, 7.88], [9.01, 10.01, 6.11], [10.67, 7.56, 3.35], [11.81, 10.66, 8.44], [3.09, 8.86, 1.59], [5.01, 1.56, 8.3], [6.19, 7.7, 7.6], [8.02, 7.6, 11.85], [0.04, 8.8, 11.5]], "La": [[2.02, 5.5, 2.45], [9.61, 1.48, 7.09], [2.48, 5.11, 6.89], [11.32, 4.4, 5.08], [5.88, 5.36, 1.64], [6.56, 9.08, 3.54], [4.64, 3.17, 4.28], [7.56, 4.15, 7.92], [9.77, 10.58, 1.52], [1.7, 1.85, 9.56], [1.54, 5.69, 10.41], [0.92, 8.4, 5.69]], "O": [[1.29, 10.56, 0.93], [2.67, 1.44, 0.18], [9.25, 11.76, 8.61], [0.99, 0.47, 4.42], [11.08, 8.82, 6.71], [7.19, 7.05, 2.34], [6.51, 4.48, 3.76], [4.19, 6.69, 2.48], [2.29, 0.96, 7.4], [0.99, 4.28, 8.64], [11.71, 1.89, 8.21], [3.12, 7.47, 6.46], [0.33, 6.19, 6.11], [9.1, 3.08, 9.85], [6.44, 10.78, 5.39], [0.74, 11.93, 10.51], [6.62, 5.92, 9.42], [3.44, 3.51, 2.07], [5.82, 2.79, 0.5], [2.77, 9.5, 10.49], [11.29, 11.9, 6.35], [10.68, 0.7, 2.36], [4.31, 5.14, 11.77], [8.03, 4.75, 0.35], [7.88, 5.88, 6.49], [4.31, 10.77, 0.21], [8.45, 8.03, 4.59], [8.87, 0.42, 4.89], [7.3, 2.03, 6.69], [8.38, 1.64, 0.34], [9.4, 5.24, 3.86], [4.55, 9.52, 8.41], [7.64, 10.4, 1.98], [6.46, 1.52, 3.4], [1.41, 3.3, 5.69], [6.42, 11.72, 9.65], [5.84, 7.17, 4.99], [10.92, 2.16, 5.11], [10.67, 10.19, 3.75], [0.06, 4.27, 2.72], [1.78, 7.48, 3.66], [10.18, 8.24, 1.08], [11.92, 3.07, 10.97], [10.01, 4.07, 7.41], [4.77, 4.33, 7.71], [4.16, 9.21, 3.96], [3.48, 6.48, 9.14], [3.42, 5.16, 4.69], [10.97, 5.62, 10.1], [6.22, 3.28, 9.86], [1.01, 6.46, 0.5], [9.49, 10.36, 11.14], [4.83, 1.26, 5.6], [6.55, 9.33, 10.73], [0.94, 7.69, 9.3], [8.39, 8.93, 8.46], [3.36, 3.41, 10.17], [1.86, 9.72, 7.39], [3.63, 0.08, 9.95]], "Zr": [[2.73, 8.48, 8.7], [0.82, 1.48, 6.22], [11.08, 3.83, 9.18], [6.78, 0.69, 5.16], [4.87, 4.99, 9.64], [7.67, 6.11, 4.51], [2.41, 11.5, 11.61], [10.96, 0.06, 4.28], [8.08, 10.45, 9.68], [3.9, 7.22, 4.51], [3.93, 3.09, 0.11], [7.61, 3.15, 11.33], [4.89, 10.45, 10.21]]}}, "density": {"method": "The volume that VASP's r²SCAN+rVV10 gave after the learned potential's quench.", "known_error": "It was 4% from the measured density (root mean square) in 45 oxide glasses and dense films.", "g_per_cm3": 5.56}, "thermal_conductivity": {"method": "Calculated by the harmonic theory of Allen and Feldman, in r²SCAN+rVV10 without spin, by our plane-wave PAW DFT code. That relaxed the cell's atoms again at its volume, to 0.003 eV/Å, and found its force constants by perturbation theory, at 500 eV and Γ. They were interpolated to 4×4×4 wavevectors, with the long-ranged forces of the Born charges. A mode's diffusivity sums its couplings to the others by the heat flux, and we gave that sum's delta function a Gaussian's standard deviation of 0.81 meV, which is four spacings of the lower half of the modes. The modes have Bose–Einstein statistics, and the structure is frozen at every temperature. Anharmonicity, the long free paths of sound waves, any electrons' heat and a film's interfaces are left out.", "known_error": "It usually reads low, and it failed its check on films. For about 55 bulk oxide glasses at room temperature, it gave a median 0.8 of the measured value, and 0.65 to 1.1 for eight in ten. About a quarter of those were measured as diffusivities, which we multiplied by our own heat capacities. For 19 oxide and nitride films the median was 0.8 too, but that range was 0.5 to 1.6, and it predicted the changes between one laboratory's films no better than assuming none. In–Zn and In–Ga–Zn oxides read 0.45 to 0.75, and no oxide of Hf or Zr could be checked. Other temperatures are nearly unchecked, and the cold values can be much lower still, as Si₃N₄'s was at 100 K.", "cautions": ["Some of these results are doubtful; see the notes after them."], "at_300_k_w_per_m_k": 0.607, "along_x_y_and_z_at_300_k_w_per_m_k": [0.617, 0.618, 0.585], "by_temperature_w_per_m_k": {"100 K": 0.357, "150 K": 0.459, "200 K": 0.529, "250 K": 0.575, "300 K": 0.607, "400 K": 0.644, "500 K": 0.664, "600 K": 0.675}, "notes_on_the_results": {"cautions": ["In this cell, some interpolated modes away from Γ are imaginary, and are left out."]}}, "dielectric_response": {"method": "Perturbation theory in r²SCAN+rVV10 by our DFT code, on a shifted 2×2×2 mesh, with the ions' part from the harmonic modes at Γ. One soft mode can dominate that part in a cell.", "known_error": "These weren't themselves checked against measurements. In 356 oxide cells both constants were a median 2% above those of a method in VASP, whose static constant erred by about 25% against measured oxides. That one was 1.6 to 1.8 times too high for five of nine films with much La or Zr, and only 0.4 to 0.6 of the four highest measured constants, those of Nb₂O₅, SrTa₂O₆, LaLuO₃ and a bismuth borate.", "electronic_dielectric_constant": 3.92, "static_dielectric_constant": 20.6, "mean_born_charges_e": {"Ba": 2.75, "La": 3.99, "O": -2.53, "Zr": 4.61}}, "run_times": ["r²SCAN+rVV10 relaxation, perturbation theory with a field and Allen–Feldman sums in our DFT code (99 atoms): 824 s on 16 vCPUs (AMD EPYC)."]}